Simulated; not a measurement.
{"material": "amorphous Zr₀.₇P₀.₃O₁.₃₁N₀.₅₆ on monolayer WSe₂", "family": "amorphous insulators on monolayer channels", "design": {"channel": "WSe2", "host": "Zr", "guest": "P", "share": 0.3, "nitrogen": 0.3}, "what": "one cell of amorphous Zr₀.₇P₀.₃O₁.₃₁N₀.₅₆", "formula": "Zr26N21O48P11", "method": "Quenched from the melt with the learned potential PET-MAD, which also gave the vibrations, and relaxed with its cell in r²SCAN (our DFT code). The gap with vibrations is from one snapshot, so its difference from the gap at rest is noisy. A gap is at Γ. It passes over one filled level for every 20 anions, and up to as many empty ones that are spread over fewer than ten atoms. The optical permittivity is from r²SCAN in VASP.", "check_against_measurements": {"summary": "This method failed its check, against 20 barriers for holes by photoemission on MoS₂ and WS₂ of one or more layers. A change of insulator was 1.31 eV off (root mean square), where 0.5 was allowed and predicting no change gives 1.28. The values were 1.0 eV off, and the worst, one each of TiO₂ and ZnO, 2.5 eV. Three changes of channel on silica were 0.95 eV off, against 0.57. Six conduction edges by internal photoemission were from 0.4 eV too low to 1.4 eV too high. These figures are from before hydrogen was tethered to the anions in the melt. The channel's gap, which the barrier for electrons subtracts, is unchecked, as are the density, the permittivity and the bonds.", "properties": {}}, "caveats": ["By our own rule, a cell is partly crystallised if its cations' strongest Bragg peak is over half a perfect crystal's. Glassy ones have 0.15 to 0.4 of it, and some lie between.", "The hybrid's gaps of these glasses can miss those of real films by about 2 eV either way. Silica's is 9.9 eV against a measured 8.9 (Afanas'ev and Stesmans, 2000)."], "quench_ps": 14.1, "partly_crystallised": false, "density_g_cm3": 4.493, "optical_permittivity_zz": 4.444, "gap_ev": {"r2scan": 3.317, "hse06": 4.169, "dielectric_dependent_pbe0": 4.719, "dielectric_dependent_pbe0_with_vibrations": 4.56}, "cations": {"P": {"anions_around": 4.0, "median_bond_angstrom": 1.598}, "Zr": {"anions_around": 6.269, "median_bond_angstrom": 2.144}}, "largest_force_left_ev_angstrom": 0.055, "structure_from_learned_potential": {"lattice_angstrom": [[11.178, 0.0, 0.0], [0.0, 11.178, 0.0], [0.0, 0.0, 11.178]], "sites_fractional": [["O", 0.9099, 0.6554, 0.5364], ["Zr", 0.2558, 0.297, 0.9707], ["O", 0.0824, 0.0368, 0.7188], ["O", 0.7434, 0.981, 0.163], ["P", 0.6698, 0.0031, 0.4199], ["P", 0.1663, 0.413, 0.2509], ["P", 0.7091, 0.3541, 0.4947], ["Zr", 0.7415, 0.6052, 0.6055], ["Zr", 0.1592, 0.9602, 0.3922], ["Zr", 0.1185, 0.7287, 0.9121], ["O", 0.6767, 0.5113, 0.7575], ["N", 0.7056, 0.2537, 0.6004], ["O", 0.4784, 0.5536, 0.8427], ["O", 0.0082, 0.8503, 0.8229], ["O", 0.6181, 0.9984, 0.5515], ["O", 0.8837, 0.4258, 0.8402], ["O", 0.7979, 0.5498, 0.0959], ["Zr", 0.5374, 0.7458, 0.3963], ["O", 0.1142, 0.0085, 0.2176], ["O", 0.681, 0.874, 0.377], ["O", 0.6171, 0.1543, 0.8681], ["N", 0.5748, 0.0824, 0.3447], ["N", 0.0391, 0.4044, 0.6311], ["Zr", 0.2908, 0.0173, 0.958], ["O", 0.1899, 0.2183, 0.642], ["N", 0.8208, 0.4394, 0.5438], ["O", 0.1571, 0.5789, 0.5147], ["O", 0.129, 0.8297, 0.5407], ["N", 0.637, 0.4166, 0.9478], ["N", 0.1466, 0.1405, 0.9446], ["N", 0.9734, 0.9246, 0.3729], ["O", 0.3322, 0.6891, 0.674], ["Zr", 0.9249, 0.936, 0.1875], ["Zr", 0.6807, 0.1035, 0.7047], ["Zr", 0.7244, 0.4863, 0.2637], ["O", 0.1296, 0.5384, 0.206], ["O", 0.2725, 0.8598, 0.8737], ["N", 0.306, 0.4107, 0.2855], ["O", 0.2957, 0.1499, 0.1147], ["Zr", 0.7481, 0.1731, 0.2432], ["O", 0.5051, 0.8638, 0.2197], ["Zr", 0.9945, 0.4932, 0.4723], ["O", 0.8975, 0.5383, 0.3088], ["O", 0.1386, 0.3288, 0.1359], ["N", 0.1008, 0.7725, 0.1063], ["O", 0.8913, 0.9412, 0.5929], ["O", 0.9186, 0.1501, 0.2083], ["Zr", 0.8811, 0.3334, 0.6931], ["P", 0.7187, 0.8095, 0.8193], ["O", 0.3947, 0.1892, 0.8942], ["Zr", 0.3964, 0.519, 0.164], ["Zr", 0.9849, 0.7738, 0.6507], ["P", 0.1376, 0.0986, 0.6148], ["N", 0.5482, 0.221, 0.0792], ["O", 0.3356, 0.4362, 0.6042], ["Zr", 0.2769, 0.7198, 0.5148], ["Zr", 0.3711, 0.2688, 0.6875], ["O", 0.4044, 0.6155, 0.414], ["Zr", 0.0806, 0.1469, 0.1165], ["N", 0.8558, 0.7722, 0.1812], ["N", 0.309, 0.901, 0.1206], ["Zr", 0.4354, 0.058, 0.4986], ["Zr", 0.4327, 0.063, 0.1987], ["O", 0.5163, 0.3526, 0.7575], ["N", 0.6008, 0.4511, 0.4736], ["N", 0.4772, 0.0169, 0.0084], ["Zr", 0.179, 0.501, 0.6918], ["P", 0.9141, 0.0002, 0.4722], ["O", 0.9581, 0.0173, 0.0226], ["O", 0.0371, 0.0984, 0.5063], ["P", 0.5698, 0.4554, 0.828], ["O", 0.4615, 0.107, 0.6747], ["O", 0.6333, 0.6615, 0.2615], ["Zr", 0.685, 0.8036, 0.1345], ["P", 0.615, 0.3531, 0.0751], ["O", 0.081, 0.6498, 0.7408], ["P", 0.2194, 0.7914, 0.1787], ["Zr", 0.4183, 0.425, 0.4479], ["Zr", 0.9358, 0.0146, 0.8455], ["N", 0.8065, 0.7129, 0.7488], ["N", 0.7982, 0.0713, 0.423], ["N", 0.7614, 0.9462, 0.808], ["O", 0.2604, 0.6288, 0.9003], ["P", 0.5185, 0.1428, 0.9605], ["O", 0.4088, 0.2443, 0.5004], ["N", 0.7427, 0.3149, 0.3585], ["Zr", 0.8082, 0.5646, 0.9137], ["N", 0.5032, 0.7508, 0.0183], ["N", 0.5612, 0.4401, 0.1752], ["O", 0.9761, 0.6202, 0.9681], ["O", 0.3234, 0.0486, 0.3422], ["P", 0.4234, 0.8008, 0.1194], ["O", 0.2009, 0.8003, 0.3176], ["O", 0.7445, 0.3223, 0.1243], ["O", 0.4066, 0.8592, 0.472], ["O", 0.3538, 0.4308, 0.0273], ["Zr", 0.9607, 0.6282, 0.1552], ["O", 0.6208, 0.7081, 0.5407], ["O", 0.7367, 0.7594, 0.9536], ["Zr", 0.409, 0.7224, 0.8419], ["O", 0.248, 0.3664, 0.8074], ["O", 0.2415, 0.0293, 0.5534], ["O", 0.0856, 0.3717, 0.3533], ["O", 0.5845, 0.7922, 0.787], ["O", 0.8585, 0.1594, 0.7592], ["N", 0.3333, 0.6986, 0.1739]]}, "structure_after_r2scan": {"lattice_angstrom": [[10.834, -0.042, -0.408], [-0.042, 11.299, 0.33], [-0.408, 0.33, 11.422]], "sites_fractional": [["O", 0.9146, 0.6613, 0.5572], ["Zr", 0.262, 0.2763, 0.9476], ["O", 0.1082, 0.0172, 0.7116], ["O", 0.7367, 0.9675, 0.1655], ["P", 0.6734, 0.0025, 0.4247], ["P", 0.1599, 0.4067, 0.2568], ["P", 0.7043, 0.3514, 0.4829], ["Zr", 0.7567, 0.6055, 0.6314], ["Zr", 0.1895, 0.9422, 0.3801], ["Zr", 0.1018, 0.6987, 0.9235], ["O", 0.6016, 0.5839, 0.7965], ["N", 0.7059, 0.2546, 0.5942], ["O", 0.4349, 0.504, 0.908], ["O", 0.0325, 0.8475, 0.8354], ["O", 0.6229, 0.0073, 0.5501], ["O", 0.8219, 0.4794, 0.7775], ["O", 0.7616, 0.589, 0.0976], ["Zr", 0.5374, 0.7389, 0.3993], ["O", 0.1255, 0.9956, 0.2061], ["O", 0.6778, 0.8726, 0.3999], ["O", 0.6344, 0.1431, 0.8745], ["N", 0.5769, 0.0826, 0.3392], ["N", 0.0361, 0.4076, 0.636], ["Zr", 0.2998, 0.0034, 0.9456], ["O", 0.2007, 0.2107, 0.646], ["N", 0.8066, 0.4488, 0.537], ["O", 0.1509, 0.5892, 0.5228], ["O", 0.1442, 0.8245, 0.5468], ["N", 0.6544, 0.4128, 0.9413], ["N", 0.1385, 0.1338, 0.9297], ["N", 0.0002, 0.9573, 0.3775], ["O", 0.3401, 0.6602, 0.6974], ["Zr", 0.9231, 0.9422, 0.1948], ["Zr", 0.6811, 0.1039, 0.7081], ["Zr", 0.6984, 0.4836, 0.2663], ["O", 0.0982, 0.5157, 0.1907], ["O", 0.3266, 0.8743, 0.8449], ["N", 0.3072, 0.4273, 0.2594], ["O", 0.3043, 0.149, 0.0989], ["Zr", 0.7517, 0.1786, 0.2465], ["O", 0.51, 0.8547, 0.218], ["Zr", 0.989, 0.4997, 0.4738], ["O", 0.8837, 0.5331, 0.3095], ["O", 0.119, 0.2939, 0.1924], ["N", 0.0933, 0.7516, 0.1], ["O", 0.9052, 0.9315, 0.5822], ["O", 0.9162, 0.1427, 0.1971], ["Zr", 0.8727, 0.3413, 0.6897], ["P", 0.7291, 0.8271, 0.8211], ["O", 0.4113, 0.1837, 0.886], ["Zr", 0.3663, 0.5225, 0.0926], ["Zr", 0.0068, 0.7823, 0.6558], ["P", 0.1426, 0.0973, 0.6093], ["N", 0.5734, 0.2145, 0.0748], ["O", 0.3284, 0.4318, 0.5859], ["Zr", 0.2912, 0.7131, 0.5338], ["Zr", 0.3827, 0.2764, 0.6745], ["O", 0.3968, 0.6199, 0.4299], ["Zr", 0.0864, 0.1397, 0.1124], ["N", 0.8677, 0.7734, 0.2081], ["N", 0.3055, 0.8842, 0.1071], ["Zr", 0.4404, 0.0781, 0.4893], ["Zr", 0.444, 0.0543, 0.1921], ["O", 0.5218, 0.3792, 0.7514], ["N", 0.5869, 0.4332, 0.4289], ["N", 0.487, 0.012, 0.0142], ["Zr", 0.1891, 0.4981, 0.6883], ["P", 0.9304, 0.0124, 0.4744], ["O", 0.957, 0.0124, 0.0231], ["O", 0.0172, 0.1214, 0.5276], ["P", 0.548, 0.4653, 0.8474], ["O", 0.4797, 0.1163, 0.6683], ["O", 0.6306, 0.6577, 0.278], ["Zr", 0.6919, 0.7889, 0.1407], ["P", 0.6221, 0.3563, 0.0688], ["O", 0.0923, 0.6395, 0.7536], ["P", 0.2163, 0.7736, 0.1743], ["Zr", 0.3993, 0.433, 0.4238], ["Zr", 0.9662, 0.024, 0.8495], ["N", 0.8069, 0.7235, 0.7639], ["N", 0.8033, 0.0707, 0.4179], ["N", 0.7825, 0.9567, 0.7966], ["O", 0.2783, 0.6556, 0.9479], ["P", 0.5363, 0.1349, 0.9617], ["O", 0.4032, 0.2489, 0.4894], ["N", 0.752, 0.3113, 0.3599], ["Zr", 0.7821, 0.5856, 0.9157], ["N", 0.5079, 0.7356, 0.032], ["N", 0.5401, 0.4382, 0.1406], ["O", 0.9605, 0.5914, 0.9751], ["O", 0.3325, 0.0523, 0.3291], ["P", 0.4243, 0.787, 0.1226], ["O", 0.1951, 0.7835, 0.3071], ["O", 0.7516, 0.3453, 0.1389], ["O", 0.3929, 0.8577, 0.4668], ["O", 0.2364, 0.4211, 0.0222], ["Zr", 0.9444, 0.6228, 0.1606], ["O", 0.6162, 0.6847, 0.549], ["O", 0.7476, 0.7772, 0.956], ["Zr", 0.4284, 0.7263, 0.8494], ["O", 0.2685, 0.3593, 0.7901], ["O", 0.2366, 0.0429, 0.5312], ["O", 0.1105, 0.3962, 0.3809], ["O", 0.586, 0.8226, 0.7929], ["O", 0.872, 0.1699, 0.7679], ["N", 0.3384, 0.6845, 0.1833]]}, "run_times": ["r²SCAN and HSE06 on the channel in our DFT code, 2 runs (3 to 12 atoms): 24 to 45 s each on 16 vCPUs (AMD EPYC, Intel Xeon).", "melt, quench and vibrations of the glass with PET-MAD, 6 runs (106 atoms): 2,125 to 3,042 s each on 4 vCPUs (AMD EPYC).", "r²SCAN relaxation of the glass in our DFT code, 6 runs (106 atoms): 198 to 1,381 s each on 16 vCPUs (AMD EPYC, Intel Xeon).", "levels of the glass in our DFT code, once with HSE06 and twice with dielectric-dependent PBE0, 6 runs (106 atoms): 187 to 373 s each on 16 vCPUs (AMD EPYC).", "melt and quench of the film with PET-MAD, 16 runs (135 atoms): 894 to 3,313 s each on 4 vCPUs (AMD EPYC, Intel Xeon).", "relaxation of the sheet on the film with PET-MAD and D3, 16 runs (171 atoms): 545 to 846 s each on 4 vCPUs (AMD EPYC).", "r²SCAN+rVV10 relaxation of the stack in our DFT code, 16 runs (171 atoms): 83 to 213 s each on 16 vCPUs (AMD EPYC, Intel Xeon)."]}